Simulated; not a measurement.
{"formula": "Ba2Ge", "space_group": "Pnma", "property": "band gap under pressure", "method": {"name": "r²SCAN, from cells of slightly less and more volume with the shape and atoms relaxed, at 0 K", "program": "dft", "known_error": "In our tests of r²SCAN on nine mostly stiff crystals without moments, the gap's dE/d ln V was on average 1.0 eV from the measured one and its dE/dP 7 meV per GPa, though a soft crystal's error per GPa can be many times that."}, "caution": "Some of these results are doubtful; see the notes after them.", "structure": {"cell": {"a": 8.485, "b": 5.443, "c": 10.143}, "sites": [["Ba", "4c", 0.0173, 0.25, 0.1716], ["Ba", "4c", 0.1466, 0.25, 0.5846], ["Ge", "4c", 0.2491, 0.25, 0.9017]], "relaxed_in": "r²SCAN", "starting_structure": "a measured one from the Crystallography Open Database"}, "values": {"gap_slope_with_pressure_meV_per_GPa": null, "gap_slope_with_log_volume_eV": null, "least_direct_gap_slope_with_log_volume_eV": null, "hydrostatic_bulk_modulus_GPa": 23.4}, "ground_state": {"method": "r²SCAN", "program": "dft", "energy_above_hull_meV_per_atom": 0, "band_gap_eV": 0.19, "magnetic_order": "none"}, "notes_on_the_results": {"notes": ["With 1% less and more volume (steps of 0.01 in ln V), and the shape and atoms relaxed, the pressure changes by +0.24 and −0.23 GPa, which is a bulk modulus of 23.4 GPa. Each 1% of volume changes a by 0.45%, b by 0.32% and c by 0.24%.", "The r²SCAN gap changes by −11 meV when squeezed and by +6 meV when stretched. Those make no single slope. The squeezed side alone gives a dE/d ln V of 1.09 eV and the stretched side 0.62, and neither counts as a result.", "The least direct gap changes by −11 meV when squeezed and by +6 meV when stretched. Those make no single slope. The squeezed side alone gives a dE/d ln V of 1.09 eV and the stretched side 0.62, and neither counts as a result.", "The remaining notes are on the crystal's structure and ground state.", "In r²SCAN, a gap as narrow as this crystal's is often half the real one, or less."]}, "run_times": {"this_property": ["r²SCAN relaxation in a fixed cell, 6 runs (12 atoms, 90 k-points): from 9 s (1 step) to 18 s (3 steps) on 16 vCPUs (AMD EPYC), summing to 80 s.", "r²SCAN single point with band energies, 2 runs (12 atoms, 54 k-points): 12 s (bands at 84 k-points) and 16 s (bands at 90 k-points) on 16 vCPUs (AMD EPYC).", "Together these used 29 vCPU-minutes."]}}